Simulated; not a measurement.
{"formula": "Cd3O2S", "space_group": "Cc", "property": "self-trapping of a carrier as a small polaron", "of": {"carrier": "electron"}, "method": {"name": "r²SCAN supercell at one k-point, searched from several distortions in PBEsol, with the carrier's self-interaction avoided by taking its energy from an orbital of the distorted, neutral cell and its forces from a run with a twentieth of it", "program": "VASP 6.6.1, with our DFT code for the permittivities", "known_error": "In 34 cases in oxides and halides, of which only three were free holes, it agreed with measurement on whether a carrier traps itself."}, "notes": ["A starting distortion around a single atom was calculated for Cd, and for no other element.", "Only a few of the crystal's bonds and sites were distorted, so a trap elsewhere isn't ruled out.", "The remaining notes are on the crystal's structure and ground state.", "The gap of an oxide of Zn, Cd, In or tetravalent Sn in r²SCAN is often half the real one."], "structure": {"cell": {"a": 6.493, "b": 11.371, "c": 6.449, "beta": 108.76}, "sites": [["Cd", "4a", 0, 0.0804, 0], ["Cd", "4a", 0.0561, 0.2263, 0.5059], ["Cd", "4a", 0.0568, 0.3956, 0.0427], ["O", "4a", 0.4116, 0.2587, 0.6427], ["O", "4a", 0.4101, 0.4185, 0.1387], ["S", "4a", 0.4112, 0.0903, 0.1324]], "relaxed_in": "r²SCAN", "starting_structure": "a calculated one from the Alexandria database"}, "values": {"trapping_energy_eV": 0.0}, "ground_state": {"method": "r²SCAN", "program": "our DFT code", "energy_above_hull_meV_per_atom": 88, "magnetic_order": "none"}, "notes_on_the_results": {"notes": ["The supercell has 48 atoms, and its images lie 9.9 Å apart. In that cell, at one mean-value k-point, away from Γ, VASP relaxed four starting distortions with PBEsol, in which none bound the electron, and then the likeliest of them with r²SCAN. In r²SCAN, at that k-point, the undistorted cell's lowest empty orbital is 43% on Cd, 34% on O and 23% on S, counting only what lies within spheres about the atoms, which would miss much of it if it is s-like.", "No self-trapped electron was found. From the likeliest starting structure it spread too far to count as localised in both functionals, even when the forces that it exerts on the atoms were artificially increased. So the trapping energy is given as 0. A large polaron, wider than the cell, isn't ruled out."]}, "run_times": {"this_property": ["Our DFT code, r²SCAN single point (12 atoms, 36 k-points): 7 s on 4 vCPUs (AMD EPYC 9R45).", "Our DFT code, r²SCAN DFPT permittivity and Born charges with their ground state (12 atoms, 36 k-points): 15 min on 4 vCPUs (Intel Xeon Platinum 8488C).", "Our DFT code, r²SCAN DFPT Γ-point phonons with their ground state (12 atoms, 36 k-points): 75 min on 4 vCPUs (Intel Xeon 6975P-C)."]}}